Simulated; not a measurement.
{"conductor": "NiSi2 (fluorite)", "fault": "antiphase boundary on (0 1 1), with the vector 1/2[1 0 0]", "series": ["Planar faults in NiSi2 (fluorite)", "The antiphase boundary on (0 1 1), with the vector 1/2[1 0 0], in fluorite conductors"], "method_of_the_energies": "Plane-wave PAW DFT in our DFT code, at 0 K, without vibrations or spin–orbit coupling. The periodic cell has 54 atoms, and two faults about 17 Å apart, which an inversion makes alike. r²SCAN relaxed its atoms (to 0.015 eV/Å, on a coarser mesh, and without the program's test for saddles) and its third vector. The energies are single points on a mesh of 600 k-points in the whole zone, in 2 layers along the normal, with a Gaussian smearing of 0.15 eV extrapolated to none, and with the search for lower electronic states on. Those in PBEsol and RPBE are on r²SCAN's structures, scaled evenly to each method's own bulk volume. The plane waves fade out smoothly around 480 eV in r²SCAN, 450 eV in PBEsol and 450 eV in RPBE. The fault's energy is the excess over the perfect crystal, on the same k-points in the plane, so that much of their error cancels.", "method_of_the_resistance": "Landauer transmission at zero bias between two semi-infinite perfect crystals, from plane-wave PAW DFT in our DFT code, in r²SCAN, PBEsol and LAK (the meta-GGA of Lebeda, Aschebrock and Kümmel), all on one structure. The junction's potential comes from a slab of 78 atoms, with about 15 Å or more of each crystal, k-points that span 38 Å or more, a Gaussian smearing of 0.1 eV and no search for lower electronic states. The program then solved that slab again with Fermi–Dirac occupations at 300 K, on k-points that it chose for an error of 2% in the resistance (360 inequivalent ones in r²SCAN, where the table of runs counts the first run's). Each crystal's potential comes from a bulk run of its own. The plane waves fade out smoothly around 480 eV in r²SCAN, 360 eV in PBEsol and 570 eV in LAK. The conductance per area, G, is averaged over the electrons' energies at 300 K, with the atoms at rest, and is summed over 1,440 inequivalent k-points in r²SCAN, which the program refined. With G₁ and G₂ the perfect crystals' ballistic conductances, the specific resistance is 1/G − (1/G₁ + 1/G₂)/2, a formula that takes the arriving electrons' directions to be randomised. 1 fΩ m² is 10⁻¹⁵ Ω m². The junction is one fault of the periodic cell, cut midway to the next on each side, and not relaxed again.", "structure_found_by": "The crystal above a plane was moved by the vector. r²SCAN relaxed that from a shaken start, in its smallest repeat. So it's the sharp fault, with no search for a wider or rebuilt one.", "tests": "For four faults in Cu, Ru and NiAl, a cell about 1.5 times as long, on finer meshes, changed the energy by under 1% and the resistance by under 3%. On 15 ordered grain boundaries in 11 conductors, 25 Å of each crystal in the slab changed the resistance by at most 0.5%. As a second code, SIESTA with TBtrans repeated 21 of our smaller general boundaries and faults in PBEsol, on the same structures and by the same formula. Of those, 9 had guests, and all were drawn at random. Our DFT code's whole resistance differed from SIESTA's by a median 0.9%, and by at most 19%.", "lab_check": "We found no usable measurement of the resistance of a boundary or fault in such a compound. On elemental metals' clean boundaries this method missed its lab check, as in earlier studies, since real polycrystals resisted up to several times as much. These energies haven't been compared with measurements.", "geometry": {"r²SCAN_lattice_constants_A": [5.386, 5.386, 5.386], "further_slide_as_it_relaxed_A": 0.0}, "energy_J_m2": {"r²SCAN": 1.129, "PBEsol": 0.947, "RPBE": 0.867}, "resistance": {"r²SCAN": {"specific_resistance_fOhm_m2": 0.855, "conductance_per_fOhm_m2": 0.3693, "perfect_crystal's_ballistic_conductance_per_fOhm_m2": 0.54, "percent_of_channels_reflected": 31.6, "program's_estimate_of_the_k_sum's_error_in_the_conductance_percent": 1.0}, "PBEsol": {"specific_resistance_fOhm_m2": 0.765, "conductance_per_fOhm_m2": 0.3993, "perfect_crystal's_ballistic_conductance_per_fOhm_m2": 0.575, "percent_of_channels_reflected": 30.6, "program's_estimate_of_the_k_sum's_error_in_the_conductance_percent": 1.0}, "LAK": {"specific_resistance_fOhm_m2": 0.898, "conductance_per_fOhm_m2": 0.3545, "perfect_crystal's_ballistic_conductance_per_fOhm_m2": 0.52, "percent_of_channels_reflected": 31.8, "program's_estimate_of_the_k_sum's_error_in_the_conductance_percent": 1.2}}, "its_range_across_methods_as_percent_of_their_mean": 15.9, "resistivity_that_one_such_fault_across_a_line_every_10_nm_would_add_uOhm_cm": {"r²SCAN": 8.55, "PBEsol": 7.65, "LAK": 8.98}, "copper_by_the_same_methods": {"of": "the mean of six asymmetric high-angle grain boundaries", "specific_resistance_fOhm_m2": {"r²SCAN": 0.185, "PBEsol": 0.184, "LAK": 0.19}, "this_one's_over_that": {"r²SCAN": 4.6, "PBEsol": 4.2, "LAK": 4.7}}, "the_fault": {"about": "In r²SCAN, against the perfect crystal with as many atoms. An atom is disturbed if its dozen or so nearest neighbours lie, as a root mean square, over 0.23 Å from their places on either side, where one of the wrong element counts as missing.", "repeat's_area_A2": 20.5, "excess_volume_A3_per_A2": 0.1, "disturbed_atoms_per_nm2": 39.0, "thickness_of_their_layer_A": 5.9, "change_in_pairs_within_2.51_A_per_nm2": {"Si–Si": 9.8, "Si–Ni": 0.0, "Ni–Ni": 0.0}, "shortest_distances_A": {"Si–Si": {"here": 2.41, "in_the_bulk": 2.69}, "Si–Ni": {"here": 2.31, "in_the_bulk": 2.33}, "Ni–Ni": {"here": 2.61, "in_the_bulk": 3.81}}, "roomiest_hole's_distance_to_its_atoms_A": {"here": 2.33, "in_the_bulk": 2.33}}, "structure": {"repeat_in_the_plane_A": [[3.8085, 0.0, 0.0], [0.0, 5.3861, 0.0]], "lower_crystal": {"fills_the_heights_below_A": -0.952, "vectors_A": [[-3.8085, 0.0, 0.0], [0.0, -5.3861, 0.0], [1.9042, 2.693, 1.9043]], "atoms_A": [["Ni", 1.904, 2.693, -1.904], ["Si", 1.904, 1.347, 0.0], ["Si", 1.904, -1.347, 3.809]]}, "atoms_between_A": [["Si", 1.904, 1.347, 0.0], ["Si", 1.905, 4.039, 0.0], ["Ni", 0.0, 0.0, 0.0], ["Ni", 1.899, 2.694, 1.893], ["Si", 3.804, 1.347, 1.911], ["Si", 3.803, 4.04, 1.911], ["Si", 1.895, 4.038, 3.795], ["Si", 1.895, 1.35, 3.795], ["Ni", 3.799, 0.001, 3.83], ["Ni", 1.892, 2.694, 5.672], ["Si", 3.796, 4.061, 5.754], ["Si", 3.796, 1.326, 5.754], ["Si", 1.889, 3.898, 7.66], ["Si", 1.889, 1.488, 7.659], ["Ni", 3.793, 0.0, 7.725], ["Ni", 1.888, 0.0, 9.512], ["Si", 3.792, 1.488, 9.577], ["Si", 3.792, 3.898, 9.578], ["Si", 1.886, 4.06, 11.483], ["Si", 1.886, 1.325, 11.484], ["Ni", 3.79, 2.693, 11.565], ["Ni", 1.884, -0.001, 13.408], ["Si", 3.788, 4.036, 13.443], ["Si", 3.788, 1.348, 13.443], ["Si", 1.881, 4.038, 15.327], ["Si", 1.881, 1.345, 15.327], ["Ni", 3.786, 2.692, 15.345], ["Si", 3.782, 1.345, 17.238], ["Si", 3.782, 4.037, 17.239], ["Ni", 1.878, -0.002, 17.239]], "upper_crystal": {"fills_the_heights_above_A": 18.191, "vectors_A": [[-3.8085, 0.0, 0.0], [0.0, -5.3861, 0.0], [1.9042, 2.693, 1.9043]], "atoms_A": [["Ni", 3.782, 8.077, 11.526], ["Si", 3.782, 6.731, 13.43], ["Si", 3.782, 4.038, 17.239]]}}, "run_times": ["r²SCAN relaxation of the bulk, in our DFT code (3 atoms): 10 s on 16 vCPUs (AMD EPYC).", "r²SCAN relaxation of the faulted cell, in our DFT code (54 atoms): 16 s on one H100.", "r²SCAN single points of the grains' perfect crystals, in our DFT code, 2 runs (3 atoms): 10 to 17 s each on one H200.", "r²SCAN single point of the bicrystal, in our DFT code (54 atoms): 38 s on one H200.", "PBEsol relaxation of the bulk, in our DFT code (3 atoms): 11 s on one H200.", "PBEsol single point of the bicrystal, in our DFT code (54 atoms): 23 s on one H200.", "PBEsol single points of the grains' perfect crystals, in our DFT code (3 atoms): 19 s on one H200.", "RPBE relaxation of the bulk, in our DFT code (3 atoms): 7 s on one H200.", "RPBE single point of the bicrystal, in our DFT code (54 atoms): 26 s on one H200.", "RPBE single points of the grains' perfect crystals, in our DFT code (3 atoms): 12 s on one H200.", "r²SCAN transmission in our DFT code (78 atoms): 117 s on one H200.", "PBEsol transmission in our DFT code (78 atoms): 82 s on one H200.", "LAK transmission in our DFT code (78 atoms): 152 s on one H200."]}